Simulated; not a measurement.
{"formula": "NdGaO3", "space_group": "Pnma", "property": "the electronic and static permittivities, Born charges and optical vibrations at Γ", "method": {"name": "the dielectric response, starting from the crystal as relaxed in r²SCAN+rVV10", "program": "our DFT code", "run_in": "r²SCAN+rVV10", "as_run": ["Our DFT code calculated the response to a field by perturbation theory in r²SCAN, and the vibrations at Γ from displacements in r²SCAN+rVV10, for the relaxed crystal."], "by_quantity": ["birefringence: r²SCAN, of the electrons alone, at long wavelengths; in size", "electronic permittivity: r²SCAN", "refractive index: r²SCAN, of the electrons alone, at long wavelengths"], "in_general": "Perturbation theory gives the electronic permittivity and, except in most magnets, the Born charges. Where it can't take the ground state's functional, another stands in. Harmonic vibrations give the ions' part. Against measurements, r²SCAN's electronic permittivity was typically 5% off (HSE06's 2%), at worst 31% high or 66% low, and the top frequency 3%. Across 120 crystals, r²SCAN's static permittivity was typically 4% off below 20, and 21% above. Our DFT code gives the electrons' response and force constants. A repeat uses VASP. Our own scripts take slopes where runs give only forces or Berry phases, impose symmetry and sum rules, find the modes, and apply Gonze and Lee's formulas.", "caveats": ["Our PAW files hold the 4f electrons of Nd in the core, as those of a trivalent ion, so its 4f moments and levels are left out unless a method treats that shell by name."]}, "notes": ["Our DFT code calculated the response to a field by perturbation theory in r²SCAN, and the vibrations at Γ from displacements in r²SCAN+rVV10, for the relaxed crystal."], "structure": {"cell": {"a": 5.491, "b": 7.699, "c": 5.423}, "sites": [["Nd", "4c", 0.0428, 0.25, 0.4898], ["Ga", "4a", 0, 0, 0], ["O", "4c", 0.4835, 0.25, 0.5793], ["O", "8d", 0.2126, 0.5425, 0.7133]], "relaxed_in": "r²SCAN+rVV10", "starting_structure": "a measured one from the Crystallography Open Database"}, "values": {"electronic_permittivity": "4.45 (in r²SCAN)", "static_permittivity": 19.7, "refractive_index": "2.111 (in r²SCAN)", "birefringence": "0.04 (in r²SCAN)", "lowest_optical_vibration_at_Γ_in_cm⁻¹": 96, "highest_vibration_at_Γ_without_the_longitudinal_shift_in_cm⁻¹": 707, "highest_vibration_at_Γ_with_the_longitudinal_shift_in_cm⁻¹": 707}, "notes_on_the_results": {"notes": ["Electronic permittivity ε∞, with the ions held: 4.45 along a, 4.37 along b and 4.54 along c, with a mean of 4.45. Well below the gap and above the vibrations, the mean gives a refractive index of 2.111, and the birefringence is 0.040.", "Born charges in e, as means over directions: Nd +4.07, Ga +3.33, O1 −2.47 (principal values −2.66, −2.66 and −2.09), O2 −2.46 (principal values −2.74, −2.40 and −2.25).", "Static permittivity, with the ions free and the cell held: 20.2 along a, 18.9 along b and 19.9 along c, with a mean of 19.7. Of the 15.2 that the ions add to the mean, 1.73 comes from the vibration at 285 cm⁻¹ (kinetic energy 63% O and 33% Ga), 1.70 from that at 277 cm⁻¹ (60% Ga and 39% O) and 1.52 from that at 287 cm⁻¹ (70% O and 26% Ga). The lowest vibration that adds 0.1 or more is at 123 cm⁻¹ (77% Nd and 20% Ga), and adds 0.19. The polar vibrations' mean frequency, weighted by what each adds and taken over inverse squares, is 243 cm⁻¹.", "Optical vibrations at Γ, without the longitudinal shift, run from 96 to 707 cm⁻¹, and number 57. The lowest one's kinetic energy is 89% Nd, and the highest one's 100% O. With the field that a long polar wave brings, the polar vibrations reach 662 cm⁻¹ at most, so the highest frequency is still the 707 of one that isn't polar."]}, "run_times": {"this_calculation": ["Our DFT code, r²SCAN+rVV10 finite-difference Γ-point phonons with their ground state (20 atoms, 36 k-points): 5.6 min on 16 vCPUs (Intel Xeon).", "Our DFT code, r²SCAN DFPT permittivity and Born charges with their ground state (20 atoms, 36 k-points, 144-point k-mesh for the field's response in a reduced basis): 91 s on 16 vCPUs (AMD EPYC).", "Together these used 1.9 vCPU-hours."]}}